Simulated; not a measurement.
{"formula": "MgZn10In", "space_group": "Pmmm", "property": "Bader charges", "method": {"name": "r²SCAN, with Bader's analysis of the density", "program": "our DFT code", "known_error": "In our tests on over 100 crystals, our DFT code's and VASP's mean charges of an element differed by 0.01 e in the median, and by about 0.3 e at most, in perchlorates, where our DFT code's match a calculation with all the electrons."}, "notes": ["Sites are numbered by element in the order of the structure's list, and are given only where an element's atoms differ by 0.05 e or more.", "A Bader charge is not an oxidation state: in a salt it's usually smaller, and in an alloy it also counts how the atoms share the space.", "Our own script averages the atoms' charges, and gives any maximum of the density on a bond between two like atoms of a non-metal or metalloid to those atoms.", "Electrons between the atoms, as in an electride, count as an atom's unless the density has a maximum there."], "structure": {"cell": {"a": 4.229, "b": 5.184, "c": 9.007}, "sites": [["Mg", "1a", 0, 0, 0], ["Zn", "1d", 0.5, 0, 0.5], ["Zn", "1f", 0.5, 0.5, 0], ["Zn", "2q", 0, 0, 0.3303], ["Zn", "2r", 0, 0.5, 0.1651], ["Zn", "4v", 0.5, 0.2437, 0.2406], ["In", "1g", 0, 0.5, 0.5]], "relaxed_in": "r²SCAN", "starting_structure": "a calculated one from the Alexandria database"}, "values": {"mean_charges_e": {"Mg": 1.58, "Zn": -0.18, "In": 0.21}, "charges_of_unlike_sites_e": {"Zn1": -0.05, "Zn2": -0.23, "Zn3": -0.15, "Zn4": -0.27, "Zn5": -0.17}, "mean_basin_volumes_Å3": {"Mg": 7.4, "Zn": 16.6, "In": 23.8}}, "ground_state": {"method": "r²SCAN", "program": "our DFT code", "energy_above_hull_meV_per_atom": 80, "magnetic_order": "none"}, "run_times": {"this_property": ["Our DFT code, r²SCAN single point with Bader charges (12 atoms, 448 k-points): 54 s on 4 vCPUs (AMD EPYC)."]}}